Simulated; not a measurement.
{"formula": "LaYPt4In2", "space_group": "P-6m2", "property": "electric field gradients and quadrupole couplings", "method": {"name": "r²SCAN", "program": "dft", "known_error": "These runs use's own PAW data, which differ from the ground state's."}, "notes": ["The gradients are for atoms at rest. Vzz is the tensor's principal value of largest size. A coupling is the size of eQVzz/h, for the isotope's tabulated quadrupole moment Q (Stone, IAEA, INDC(NDS)-0833, 2021). A site's number counts its element's sites in the structure's order.", "Spin–orbit coupling is left out, which can move the gradients at and beside Pt and In. In our tests it moved some heavy elements' by next to nothing, and Bi's in Bi₂Se₃ by over half."], "caution": "Some of these results are doubtful; see the notes after them.", "values": {"sites": {"La": {"Vzz_1e21_V_per_m2": -8.94, "asymmetry": 0.0, "isotope": "139La", "quadrupole_coupling_size_MHz": 44.5, "highest_NQR_line_MHz": 9.55}, "Y": {"Vzz_1e21_V_per_m2": -4.2, "asymmetry": 0.0}, "Pt1": {"Vzz_1e21_V_per_m2": -10.2, "asymmetry": 0.0, "Vzz_axis": "along c (towards a neighbouring Pt)"}, "Pt2": {"Vzz_1e21_V_per_m2": 0.66, "asymmetry": 0.0, "Vzz_axis": "along c (towards a neighbouring Y)"}, "In": {"Vzz_1e21_V_per_m2": 15.9, "asymmetry": 0.0, "isotope": "115In", "quadrupole_coupling_size_MHz": 296, "highest_NQR_line_MHz": 49.3}}}, "structure": {"cell": {"a": 4.591, "c": 9.252}, "sites": [["La", "1a", 0, 0, 0], ["Y", "1d", "1/3", "2/3", 0.5], ["Pt", "2g", 0, 0, 0.345], ["Pt", "2h", "1/3", "2/3", 0.1744], ["In", "2i", "2/3", "1/3", 0.2588]], "relaxed_in": "r²SCAN", "starting_structure": "a calculated one from the Open Quantum Materials Database"}, "ground_state": {"method": "r²SCAN", "program": "dft", "energy_above_hull_meV_per_atom": 10, "magnetic_order": "none"}, "notes_on_the_results": {"notes": ["By Löwdin's projections in the DFT code, Pt1's d orbitals hold 9.10 electrons, and dxy + dx²−y² − (dxz + dyz)/2 − dz² is −0.07, with z along the axis of Vzz; Pt2's d orbitals hold 9.07 electrons, and dxy + dx²−y² − (dxz + dyz)/2 − dz² is −0.07, with z along the axis of Vzz. These counts move charge from anions to cations, so they compare only between sites with like neighbours, and to about 0.03 electron. A positive imbalance makes Vzz more positive, but uneven p orbitals, which aren't counted, often outweigh it.", "The gradient at Pt1 and Pt2 is what is left of large parts that cancel.", "At La, Y and In, a coarser mesh of k-points may change the gradient by up to a quarter, or by 0.04 × 10²¹ V/m² where it is small.", "We haven't compared a gradient at Pt1 and Pt2 with measurement, so the known error doesn't cover it."]}, "run_times": {"this_property": ["r²SCAN single point with electric field gradients (8 atoms, 2,916 k-points): 2.3 min on 4 vCPUs (Intel Xeon).", "r²SCAN single point with electric field gradients on a coarser k-mesh as a check (8 atoms, 1,372 k-points): 24 s on 4 vCPUs (Intel Xeon).", "r²SCAN single point (8 atoms, 726 k-points): 33 s on 4 vCPUs (AMD EPYC).", "Together these used 13 vCPU-minutes."]}}